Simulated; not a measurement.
{"fragment": "TiCl4", "formula": "TiCl4", "covered_by": "H*, 24 in the cell, or 17.6 a nm²", "face": "C54-TiSi₂(111)", "about": "Part of a network of reactions for the thermal atomic layer deposition of TiSi2 on itself. The slab was cut from the crystal at rev-vdW-DF2's lattice (a = 4.805, b = 8.267, c = 8.541 Å), and is 6.9 Å thick, with its lowest 42% of atoms held and Si outermost. In rev-vdW-DF2 it had the lowest surface energy of 26 endings of 9 low-index faces that aren't polar, each in its smallest cell, at chemical potentials midway between those of the film's equilibria with its two neighbouring solids. In rev-vdW-DF2's tests of this slab with Cl, CO and an adatom, a finer k-mesh than the energies' moved an energy of adsorption by up to 0.01 eV (1.1%), a wider cell (where the site was the same) by 0.006 eV (0.5%), and more held layers by 0.04 eV (3.5%), where the percentages are of those energies' mean size. The film is taken to be this form of the crystal, though it may grow in another, or be amorphous.", "method": "Plane-wave PAW DFT in our DFT code. rev-vdW-DF2 made the structures and vibrations, from starts that learned potentials proposed, and r²SCAN+rVV10, optB88-vdW and RPBE are single points on those structures. optB88-vdW is close kin to rev-vdW-DF2, so their agreement shows little. RPBE has no dispersion, so it binds large fragments too weakly, to the slab and to each other. A star marks what is adsorbed. Energies are electronic, with no zero-point energy unless they say so. PET-MAD ran with D3 dispersion. The slab is Ti24Si48, with its lowest 30 atoms held, in a cell of 1.36 nm² by 25 Å, with a dipole correction. Its k-mesh is 2×2 shifted for structures and 3×3 for energies, which are extrapolated from a Gaussian smearing of 0.2 eV. Each energy had a search for lower electronic states. rev-vdW-DF2's also tested for a magnet, and the other methods have spin only where it found one. In a bond or a structure the slab's atoms are marked (s) and the layer's (l), and z is from the slab's highest atom under the layer alone. Atoms count as bonded within 1.22 times the sum of their covalent radii plus 0.1 Å, and hollows of different stacking aren't told apart. Wavenumbers are with the slab held still, so by the reduced mass the stretch of a bond to one of its atoms is too low, by up to about half where that atom is much the lighter. The layer is held still too, so the stretch of a heavy atom's bond to one of its light atoms can be several times too low. The layer's copies are spectators, and whatever the equation names is added to them. Every structure has that same count, which stay whole on the slab but are arranged anew, and its energy is taken against the layer alone, as its own search arranged it, which needn't be the lowest way. What is added can squeeze the spectators into the rest of a small cell, which can cost more than on a wide face at this coverage. Only a metal atom that is added, bare or in a complex, may bond to spectators, and not if one of its ligands is their like. Any other bond to one counts as another species, and so as another step. Whether such a layer would form, or last at a process's temperature, isn't tested here.", "the_layer_alone_in_rev-vdW-DF2": {"copies_by_their_bonds": {"H to 1 Si and 1 Ti": 13, "H to 1 Si": 8, "H to 2 Ti": 2, "H to 1 Si and 2 Ti": 1}, "it_rebuilds_the_face": "It moves atoms of the slab by up to about 1.5 Å."}, "known_errors": ["Against 9 binding energies of H, O and small molecules on Ru, Rh and Ir, derived from measurements, the mean absolute error was 0.33 eV (29% of the mean size) in rev-vdW-DF2, 0.49 (43%) in r²SCAN+rVV10, 0.33 (29%) in optB88-vdW and 0.29 (25%) in RPBE. In rev-vdW-DF2, all of them were too strong. RPBE's error is mostly that of NH₃ and two alkanes, which it binds too weakly or not at all. In rev-vdW-DF2, 7 differences between them of over 0.2 eV (0.61 on average) were 25% off, and 100% had the right sign. So rev-vdW-DF2 missed our pass mark (0.2 eV and 25%, with differences under 50% off and 85% right in sign). Trends between faces are barely tested. No measured case had a halogen, a precursor or a large ligand, or was on Mo or a compound.", "In all 26 whole reactions that were checked against tabulated enthalpies (of metal halides, carbonyls and RuO₄), all four methods put the way from the gaseous precursor to the film too far uphill, by a mean 1.6 to 1.9 eV a molecule (47% to 57% of the mean size). Their spread doesn't show this error, and how it's shared among the steps is unknown.", "That check is of clean faces. Among spectators only two values were checked, water's binding among O on Ru and CO's barrier to burning among O on Rh (with 0.44 of a layer, against the measured 0.5), and the mean absolute error was 0.18 eV (20% of the mean size) in rev-vdW-DF2, 0.33 (37%) in r²SCAN+rVV10, 0.18 (21%) in optB88-vdW and 0.27 (30%) in RPBE. These are too few for a pass.", "A lower arrangement may exist. A fragment that is no step's reactant has seldom had such a start.", "Of 161 random states and tops on covered faces, a search twice as long from another seed found one lower by over 0.1 eV for 29 (18%), by 1.12 eV at most, and only a higher one for 25. It found one for 1 of the 2 that had none.", "In 14 random cases with no spin in the narrower cells, VASP's r²SCAN+rVV10 gave the saddles' heights over their two ends within 0.008 eV of this program's on average (1.0% of their mean size), and 0.04 eV at worst."], "search": "The learned potential PET-MAD relaxed 112 starts, and then 240 changes to the lowest. The starts brought the free molecule down onto the layer or into a hole in it, or took its poses from the clean face, so a lower form may lie behind a barrier. Some were set aside, as one of the slab's atoms left its site (12 starts); two spectators came within bonding distance (3 starts); it broke up (1 start). Another learned potential relaxed the lowest again. DFT relaxed 7 of the proposed structures.", "reaction": "TiCl4(g) → TiCl4*", "its_energy_eV": {"covered": {"rev-vdW-DF2": -0.42, "r²SCAN+rVV10": -0.45, "optB88-vdW": -0.56, "RPBE": 0.37, "range": "0.93 eV, 207% of their mean size (0.14 eV without RPBE)", "signs": "differ, but only by RPBE's"}, "clean": {"rev-vdW-DF2": -0.77, "r²SCAN+rVV10": -0.77, "optB88-vdW": -0.79, "RPBE": 0.67}}, "rise_from_the_clean_face_eV": {"rev-vdW-DF2": 0.35, "r²SCAN+rVV10": 0.31, "optB88-vdW": 0.23, "RPBE": -0.3, "range": "0.65 eV, 218% of their mean size (0.12 eV without RPBE)", "signs": "differ, but only by RPBE's"}, "entrance": {"about": "A rough estimate of what it costs to get through the layer. PET-MAD pressed the molecule through the layer onto the slab and lifted it off in several ways, and DFT relaxed only the highest point of the lowest one or two, with the height of its centre held and springs that keep its bonds from stretching far, which can raise it. A point whose layer then moved by over 0.8 Å is passed over, so the easiest way in may be lower. It lay 2.9 Å from the slab. That is no saddle, it includes any rearranging of the layer, and the factor has no entropy. In rev-vdW-DF2 it takes 0.6 eV/Å to hold it there, so it's on a steep slope, and the top lies elsewhere. The layer moved by up to 0.3 Å in that relaxation, so a point further in may lie higher.", "above_the_free_molecule_eV": {"rev-vdW-DF2": 0.17, "r²SCAN+rVV10": 0.14, "optB88-vdW": 0.09, "RPBE": 1.42, "range": "1.33 eV, 292% of their mean size (0.08 eV without RPBE)", "signs": "agree"}, "°C": [200, 300, 400], "log10_Boltzmann_factor": {"rev-vdW-DF2": [-1.8, -1.5, -1.3], "r²SCAN+rVV10": [-1.5, -1.2, -1.1], "optB88-vdW": [-1.0, -0.8, -0.7], "RPBE": [-15.1, -12.5, -10.6], "range": [14.1, 11.7, 9.9], "range_without_RPBE": [0.8, 0.7, 0.6]}}, "in_rev-vdW-DF2": {"bonded": "no bond to the slab", "bonded_on_the_clean_face": "Ti to 2 Si and 1 Ti; Cl to 1 Ti (×2)", "bonds_to_the_slab_Å": "none, and the nearest contact is 3.55 Å", "own_bonds_Å": {"Ti1–Cl2": 2.2, "Ti1–Cl3": 2.19, "Ti1–Cl4": 2.21, "Ti1–Cl5": 2.21}, "bader_charge_e": -0.11, "bader_charges_e": {"Ti1": 1.9, "Cl2": -0.51, "Cl3": -0.47, "Cl4": -0.52, "Cl5": -0.52}, "work_function_eV": {"the_layer_alone": 4.68, "with_it": 5.11}, "wavenumbers_cm-1": "18 19 24 36 58 60 112 114 136 138 139 338 452 456 462", "to_the_nearest_spectators_Å": ["Ti1–H(l) 2.27", "Cl4–H(l) 3.03", "Cl5–H(l) 3.13"], "structure_Å": "Ti1 0.00 0.00 3.38; Cl2 -1.62 1.49 3.22; Cl3 0.16 -0.35 5.53; Cl4 -0.51 -2.00 2.59; Cl5 2.01 0.74 2.83; H(l) -0.02 0.25 1.12; H(l) 0.74 -3.25 0.13; H(l) 3.66 0.38 0.19"}, "notes": ["TiCl4* is bound differently on the clean face (Ti to 2 Si and 1 Ti; Cl to 1 Ti (×2)), so the two faces' values are of unlike states."], "doubts": ["Some of these results are doubtful; see the notes after them."], "notes_on_the_results": {"doubts": ["TiCl4*, with the layer, moves an atom of the slab by about 1.48 Å, so it doesn't simply lie on the face as that was cut."]}, "run_times": ["a search for a fragment's layers with the learned potential PET-MAD (104 atoms): 2,263 s on 16 vCPUs (AMD EPYC).", "anneals by molecular dynamics, and relaxations with a learned potential, and not DFT (96 atoms): 98 s on one shared H100.", "relaxations with a learned potential, and not DFT, 2 runs (96 to 101 atoms): 1 to 2 s each on one shared H100.", "rev-vdW-DF2 relaxation of a slab in our DFT code, 11 runs (96 to 101 atoms): 48 to 276 s each on 16 vCPUs (AMD EPYC, Intel Xeon).", "rev-vdW-DF2 single point on a slab in our DFT code, with a search for lower electronic states, 5 runs (96 to 101 atoms): 20 to 899 s each on 16 vCPUs (AMD EPYC, Intel Xeon).", "a search for a fragment's poses with the learned potential PET-MAD (77 atoms): 620 s on 16 vCPUs (AMD EPYC).", "a search for a fragment's poses among spectators with the learned potential PET-MAD (101 atoms): 1,857 s on 16 vCPUs (AMD EPYC).", "r²SCAN+rVV10 single point on a slab in our DFT code, with a search for lower electronic states, 3 runs (96 to 101 atoms): 171 to 206 s each on 16 vCPUs (Intel Xeon).", "optB88-vdW single point on a slab in our DFT code, with a search for lower electronic states, 3 runs (96 to 101 atoms): 31 to 84 s each on 16 vCPUs (Intel Xeon).", "RPBE single point on a slab in our DFT code, with a search for lower electronic states, 3 runs (96 to 101 atoms): 33 to 77 s each on 16 vCPUs (AMD EPYC, Intel Xeon).", "rev-vdW-DF2 force constants of an adsorbate by finite differences in our DFT code (101 atoms): 1,018 s on 16 vCPUs (Intel Xeon).", "rev-vdW-DF2 relaxation with a molecule's height held in our DFT code, with the learned potential PET-MAD choosing the steps, 2 runs (101 atoms): 126 to 204 s each on 16 vCPUs (AMD EPYC)."]}